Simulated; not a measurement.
{"formula": "SmPO4", "space_group": "P2_1/c", "property": "relaxed structure and ground state", "method": {"name": "RPBE", "program": "our DFT code", "in_general": "The crystal is relaxed with density functional theory in our DFT code, a plane-wave PAW code, using RPBE, a GGA functional, with spin. DFT starts from a learned potential's guess (PET-MAD or PET-OMat) where that lies near the starting structure, and from the starting structure too where the guess goes far. A few collinear magnetic orders are tried wherever a moment survives, and the relaxation keeps the starting symmetry unless such an order lowers it. All this is at 0 K, for perfectly ordered crystals, without zero-point energy, spin–orbit coupling, a Hubbard U or long-range dispersion forces.", "caveats": ["Holding 4f in the core can leave false steps in formation energy against La and Lu, which keep it in the valence. We haven't measured them in RPBE. A frozen 4f shell overstates the lanthanides' contraction. In our r²SCAN tests against measured cells, insulators' volumes were typically 2% too large with Pr or Nd and 1 to 2% too small with Dy to Tm, against 0.5% too large with Y, La or Lu.", "Our PAW files hold the 4f electrons of Sm in the core, as those of a trivalent ion, so its 4f moments and levels are left out unless a method treats that shell by name."]}, "notes": ["Sm is calculated as trivalent, with its 4f electrons held in the core, so their moment and levels are left out. Its PAW file is pslibrary's, regenerated by Quantum ESPRESSO 7.5's atomic code with an added f projector that was set by agreement with VASP.", "Holding 4f in the core can leave false steps in formation energy against La and Lu, which keep it in the valence. We haven't measured them in RPBE. A frozen 4f shell overstates the lanthanides' contraction. In our r²SCAN tests against measured cells, insulators' volumes were typically 2% too large with Pr or Nd and 1 to 2% too small with Dy to Tm, against 0.5% too large with Y, La or Lu."], "structure": {"cell": {"a": 6.445, "b": 7.044, "c": 8.212, "beta": 125.21}, "sites": [["Sm", "4e", 0.1943, 0.1547, 0.2891], ["P", "4e", 0.3077, 0.6591, 0.1984], ["O", "4e", 0.119, 0.6686, 0.6199], ["O", "4e", 0.1825, 0.5025, 0.2493], ["O", "4e", 0.3436, 0.5977, 0.0333], ["O", "4e", 0.4157, 0.2073, 0.1244]], "relaxed_in": "RPBE", "starting_structure": "a measured one from the Crystallography Open Database", "before_relaxation": {"space_group": "P2_1/c", "cell": {"a": 6.365, "b": 6.888, "c": 8.049, "beta": 126.3}, "sites": [["Sm", "4e", 0.1834, 0.1564, 0.2815], ["P", "4e", 0.3096, 0.6618, 0.1966], ["O", "4e", 0.1186, 0.6659, 0.6178], ["O", "4e", 0.1906, 0.502, 0.2501], ["O", "4e", 0.3354, 0.6025, 0.0252], ["O", "4e", 0.4104, 0.2125, 0.1217]]}}, "values": {"volume_Å3_per_atom": 12.69, "density_g_per_cm3": 5.35, "formation_energy_eV_per_atom": -2.786, "band_gap_eV": 5.74, "least_direct_gap_eV": 5.78, "magnetic_order_without_4f_moments": "none"}, "measured": ["Measured at an unlisted temperature: a = 6.365 Å, b = 6.888 Å, c = 8.049 Å and β = 126.30° (Ni et al., American Mineralogist 80, 21, 1995; COD 9001651). The relaxed volume is 7.1% larger. In the measured cell, the relaxed fractional coordinates put every atom within 0.07 Å of its measured place."], "notes_on_the_results": {"notes": ["Relaxed SmPO₄: space group P2_1/c, 24 atoms in the primitive cell, 12.69 Å³ per atom, 5.35 g/cm³", "Neighbours: Sm has 9 O at 2.43 to 2.82 Å [1 more O at 3.39 Å]. P has 4 O (3 at 1.56 and 1 at 1.57 Å). O1 has 1 P at 1.57 Å and 3 Sm (1 at 2.56, 1 at 2.75 and 1 at 2.82 Å). O2 has 1 P at 1.56 Å and 2 Sm at 2.47 and 2.50 Å. O3 has 1 P at 1.56 Å and 2 Sm at 2.43 and 2.48 Å. O4 has 1 P at 1.56 Å and 2 Sm at 2.46 and 2.50 Å. The shortest Sm–P distance is 3.15 Å.", "Formation energy: −2.786 eV per atom, from rhombohedral Sm (space group R-3m), black P (space group Cmce; measured enthalpies start from red P or else from white P, which lies higher) and O₂ molecules.", "Magnetism: no moments survive from a start with parallel spins. Sm's 4f moment is left out, since its 4f electrons are held in the core.", "Band gap (RPBE): 5.74 eV, indirect, from the zone-boundary point k = (0.5, 0, 0) to Γ. The least direct gap is 5.78 eV, at Γ. Here k is in the reciprocal axes of the conventional cell."]}, "run_times": {"this_calculation": ["The learned potential PET-OMat, first guess at the structure, which DFT may not use (24 atoms): 10 s on 4 vCPUs (AMD EPYC).", "Our DFT code, RPBE single point, 2 runs (24 atoms): 12 s (36 k-points, spin-polarised) and 20 s (126 k-points) on 4 vCPUs (AMD EPYC).", "Our DFT code, RPBE relaxation (24 atoms, 36 k-points, 9 steps): 42 s on 16 vCPUs (Intel Xeon).", "Our DFT code, RPBE single point with band energies (24 atoms, 36 k-points, bands at 89 k-points): 17 s on 16 vCPUs (Intel Xeon).", "Our DFT code, RPBE single point with band energies (24 atoms, 36 k-points, bands at 21 k-points): 13 s on 4 vCPUs (AMD EPYC).", "Together these used 19 vCPU-minutes."]}}